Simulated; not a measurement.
{"material": "amorphous SiO₂/largely crystalline HfO₂ with an oxide layer of 50% Ba and 50% Tl", "family": "dipole layers between amorphous silica and largely crystalline hafnia", "design": {"dopant": "Tl", "codopant": "Ba", "share": 50}, "added_cations_1e14_per_cm2": {"Ba": 3.63, "Tl": 3.63}, "method": "Learned potentials made this structure. NEP89 quenched the two films, and PET-MAD relaxed them, and then, with every mass set to 25 u, melted the middle of the stack at 5000 K, held it at 3200 K for 4.5 ps, cooled it to 1400 K in 9 ps and then to 100 K, and relaxed it. r²SCAN at 500 eV (PAW, Γ point, dipole correction) then relaxed it for up to 12 steps, towards 0.12 eV/Å. Atoms tagged 0 stayed where the potentials put them, and those tagged 2 moved as one body. The undoped stacks' and crystalline oxides' values were calculated beforehand in the DFT code, with the same PAW files. A threshold shift is the vacuum step of a blank, which is the same stack with a layer of HfO₂, less this stack's.", "check_against_measurements": "This method missed its check: for six elements, differences between mean shifts were 0.32 V off, where 0.25 was allowed and predicting no change gives 0.44. That supports a large change's direction, and not its size. The other quantities are unchecked. No measured shift was compared for Ba. No measured shift was compared for Tl.", "limits": "There is no silicon channel, gate metal or fixed charge, and the layer was put at the interface by hand. The potentials have no explicit long-range electrostatics. PET-MAD's energies favour large dipoles more than r²SCAN's do, so it probably exaggerates differences between layers. The slab's free faces can set its gap. The melt's height is fixed by an assumed volume for each oxide, which the added thickness mostly repeats.", "note": "This is one small glass. Its step scatters from glass to glass by 0.6 to 1.2 V, depending on the layer, so only the mean of many is a prediction. A state's shares are as the DFT code divides it among the atoms, and another division would give other shares.", "zero_of_the_shifts": "The blank only adds HfO₂ to HfO₂, which should shift nothing, yet its vacuum step lies 0.26 ± 0.05 V from that of the stack with no layer, for an unknown cause. So the zero of these shifts is unsure by about that much, and those from the blank were mostly more negative than the measured ones.", "threshold_shift_of_all_cells_V": {"mean": -1.198, "standard_error": 0.087, "cells": 123, "mean_from_the_stack_with_no_layer": -0.944}, "r2SCAN": {"vacuum_step_hafnia_less_silica_eV": -1.199, "slab_gap_eV": 3.582, "highest_filled_state_shares": {"O": 0.53, "Si": 0.02, "Hf": 0.02, "Tl": 0.42, "Ba": 0.01}, "lowest_empty_state_shares": {"O": 0.33, "Si": 0.01, "Hf": 0.02, "Tl": 0.53, "Ba": 0.1}, "threshold_shift_V": 0.431, "largest_force_left_eV_per_angstrom": 0.102, "dopants": {"Ba": {"effective_coordination_number": 4.93, "oxygen_bond_angstrom": 2.679, "share_of_its_oxygens_on_Si": 0.83, "share_of_its_oxygens_on_Hf": 0.39}, "Tl": {"effective_coordination_number": 3.04, "oxygen_bond_angstrom": 2.541, "share_of_its_oxygens_on_Si": 0.5, "share_of_its_oxygens_on_Hf": 0.67}}, "Si_O_Si_bridges": 41, "oxygens_on_one_Si": 14, "O_O_bonds": 0}, "structure_from_the_learned_potentials": {"cell_angstrom": [10.5, 10.5, 30.0], "elements": "O Si Si O O Si Si O O Si O O O O O O Si Si O O O O O Si O O O O O Si O O Si Si Si O O O O O Si O Si O O Si O Si O O O O O O Si Si Si O Si O Si O O O O O Si Si Si O O O O O Hf O O O O O Hf O Hf O Hf O O O O Hf O O O O O Hf O Hf Hf O Hf O O Hf Hf O O O O Hf O O Hf O O Hf Hf O Hf Hf O Hf Hf O O O Hf O O O O Hf O Hf O O Hf Hf O O O O O O Tl O O Tl Tl O Ba Tl Ba O Ba Ba O O", "tags": "10001001011011011111001100001111101001110010110010011001110010110010011122221221212122121122222112222121121211221221121211111121211221122211111111111111111111", "positions_angstrom": [[3.173, 4.142, 10.048], [0.858, 0.258, 6.878], [0.683, 7.931, 6.53], [0.767, 7.976, 8.16], [8.458, 3.005, 18.292], [5.648, 7.048, 6.785], [1.409, 3.101, 6.943], [10.017, 7.056, 11.267], [6.904, 7.275, 5.732], [7.252, 9.392, 13.217], [6.118, 8.291, 13.38], [8.52, 2.298, 8.405], [8.695, 2.924, 13.433], [8.305, 2.413, 10.99], [2.857, 6.079, 8.25], [1.466, 2.768, 11.43], [8.505, 2.207, 16.874], [8.191, 3.645, 12.053], [2.343, 0.49, 12.374], [2.173, 9.242, 10.308], [10.346, 3.455, 6.685], [1.143, 9.414, 5.996], [6.646, 0.221, 12.333], [1.963, 2.033, 12.84], [4.306, 6.373, 6.129], [8.108, 4.556, 7.184], [7.948, 8.412, 7.817], [8.141, 2.042, 5.932], [0.416, 8.766, 12.929], [7.453, 2.466, 9.638], [9.321, 4.685, 11.522], [1.507, 8.114, 17.243], [9.902, 8.622, 11.71], [8.178, 8.204, 6.196], [6.003, 0.081, 10.832], [1.36, 10.481, 8.401], [1.685, 6.778, 6.002], [3.007, 6.565, 10.892], [4.495, 10.121, 11.127], [2.43, 6.717, 15.275], [8.206, 0.493, 6.486], [6.148, 6.028, 7.933], [10.061, 3.045, 14.261], [6.993, 0.261, 7.581], [0.791, 5.375, 9.827], [2.952, 0.021, 10.928], [1.627, 2.932, 8.53], [8.802, 3.104, 7.009], [10.134, 9.362, 10.245], [5.395, 8.51, 7.514], [6.852, 3.969, 9.435], [0.33, 4.428, 14.194], [6.729, 4.158, 12.392], [9.749, 0.4, 7.0], [2.838, 5.842, 6.656], [2.299, 2.786, 9.999], [9.8, 5.733, 10.39], [6.554, 9.393, 9.851], [6.639, 9.308, 8.249], [1.596, 1.596, 6.31], [2.472, 5.609, 9.762], [2.412, 4.269, 6.37], [8.397, 8.916, 12.169], [6.22, 1.437, 9.948], [9.667, 7.594, 6.007], [8.064, 9.692, 5.491], [2.783, 7.194, 16.773], [0.899, 9.18, 9.251], [7.376, 5.182, 8.501], [8.587, 5.932, 9.315], [0.63, 1.839, 13.847], [3.068, 1.365, 10.008], [4.684, 6.647, 22.698], [4.353, 8.397, 24.508], [3.205, 10.147, 24.082], [7.162, 4.897, 24.462], [8.377, 4.691, 20.312], [9.606, 8.4, 24.506], [7.205, 10.151, 22.503], [6.019, 1.404, 20.859], [0.541, 1.398, 22.976], [0.949, 6.426, 18.932], [5.798, 4.897, 22.984], [0.612, 3.103, 18.865], [3.208, 3.147, 24.08], [1.91, 4.903, 24.459], [9.961, 5.201, 17.138], [7.211, 6.641, 22.501], [3.951, 7.095, 19.721], [7.32, 10.331, 20.387], [4.681, 3.147, 22.689], [4.679, 10.15, 22.698], [9.932, 6.651, 22.693], [1.909, 1.398, 24.448], [9.606, 4.903, 24.509], [2.314, 10.303, 20.288], [9.149, 9.787, 19.657], [8.461, 6.648, 24.086], [5.796, 1.4, 22.987], [9.604, 1.393, 24.504], [8.459, 3.148, 24.091], [1.005, 10.317, 18.764], [1.956, 3.151, 22.496], [1.917, 3.106, 20.431], [4.713, 5.221, 18.985], [7.211, 3.148, 22.504], [7.145, 1.625, 16.242], [9.932, 3.152, 22.7], [0.743, 1.355, 20.899], [9.987, 1.215, 19.226], [9.925, 10.148, 22.688], [7.164, 8.397, 24.454], [9.957, 4.988, 19.045], [1.956, 10.145, 22.495], [1.96, 6.647, 22.496], [7.037, 3.125, 20.179], [7.372, 6.524, 20.375], [4.35, 1.402, 24.508], [5.259, 8.438, 18.523], [3.208, 6.646, 24.084], [5.927, 4.956, 20.839], [7.73, 9.858, 16.663], [2.184, 6.528, 20.433], [7.899, 9.919, 14.621], [0.725, 4.888, 20.905], [6.249, 6.534, 18.693], [0.546, 4.902, 22.981], [3.928, 9.685, 19.412], [1.912, 8.4, 24.453], [9.594, 2.794, 15.804], [9.299, 0.809, 17.302], [8.459, 10.147, 24.085], [7.162, 1.402, 24.463], [0.0, 8.354, 18.679], [6.428, 8.421, 20.674], [4.352, 4.893, 24.503], [0.545, 8.401, 22.978], [5.794, 8.399, 22.984], [9.059, 6.99, 19.425], [3.173, 4.642, 20.138], [8.462, 1.598, 20.445], [6.533, 8.363, 16.772], [5.659, 3.461, 18.72], [1.197, 8.406, 20.67], [5.636, 6.59, 11.347], [9.376, 8.722, 16.987], [3.14, 2.735, 13.653], [4.491, 1.388, 17.88], [5.63, 6.772, 15.148], [6.557, 10.191, 18.504], [1.613, 6.305, 12.954], [8.952, 6.424, 15.554], [5.751, 2.437, 13.992], [4.043, 8.194, 16.94], [0.649, 9.721, 15.231], [1.708, 4.106, 16.321], [3.364, 5.75, 17.479], [3.13, 1.657, 19.946]]}, "structure_after_r2SCAN": {"cell_angstrom": [10.5, 10.5, 30.0], "elements": "O Si Si O O Si Si O O Si O O O O O O Si Si O O O O O Si O O O O O Si O O Si Si Si O O O O O Si O Si O O Si O Si O O O O O O Si Si Si O Si O Si O O O O O Si Si Si O O O O O Hf O O O O O Hf O Hf O Hf O O O O Hf O O O O O Hf O Hf Hf O Hf O O Hf Hf O O O O Hf O O Hf O O Hf Hf O Hf Hf O Hf Hf O O O Hf O O O O Hf O Hf O O Hf Hf O O O O O O Tl O O Tl Tl O Ba Tl Ba O Ba Ba O O", "tags": "10001001011011011111001100001111101001110010110010011001110010110010011122221221212122121122222112222121121211221221121211111121211221122211111111111111111111", "positions_angstrom": [[3.258, 4.114, 9.978], [0.858, 0.258, 6.878], [0.683, 7.931, 6.53], [0.767, 7.976, 8.16], [8.663, 3.081, 18.189], [5.648, 7.048, 6.785], [1.409, 3.101, 6.943], [10.11, 7.108, 11.158], [6.904, 7.275, 5.732], [7.292, 9.397, 13.182], [6.101, 8.375, 13.422], [8.52, 2.298, 8.405], [8.78, 3.017, 13.405], [8.332, 2.443, 10.99], [2.857, 6.079, 8.25], [1.556, 2.798, 11.414], [8.723, 2.31, 16.764], [8.236, 3.7, 12.028], [2.351, 0.494, 12.354], [2.18, 9.223, 10.309], [10.346, 3.455, 6.685], [1.143, 9.414, 5.996], [6.713, 0.221, 12.287], [2.04, 2.058, 12.814], [4.306, 6.373, 6.129], [8.108, 4.556, 7.184], [7.948, 8.412, 7.817], [8.141, 2.042, 5.932], [0.38, 8.841, 12.879], [7.467, 2.476, 9.646], [9.35, 4.739, 11.484], [1.77, 8.243, 17.086], [9.881, 8.644, 11.657], [8.178, 8.204, 6.196], [6.015, 0.084, 10.818], [1.36, 10.481, 8.401], [1.685, 6.778, 6.002], [3.101, 6.528, 10.874], [4.511, 10.13, 11.144], [2.666, 6.706, 15.193], [8.206, 0.493, 6.486], [6.148, 6.028, 7.933], [10.177, 3.173, 14.17], [6.993, 0.261, 7.581], [0.849, 5.354, 9.824], [2.966, 0.012, 10.915], [1.627, 2.932, 8.53], [8.802, 3.104, 7.009], [10.124, 9.429, 10.22], [5.395, 8.51, 7.514], [6.852, 3.969, 9.435], [0.489, 4.524, 14.025], [6.77, 4.195, 12.368], [9.749, 0.4, 7.0], [2.838, 5.842, 6.656], [2.352, 2.78, 9.968], [9.852, 5.754, 10.342], [6.548, 9.385, 9.846], [6.639, 9.308, 8.249], [1.596, 1.596, 6.31], [2.527, 5.578, 9.756], [2.412, 4.269, 6.37], [8.35, 8.795, 12.103], [6.236, 1.444, 9.948], [9.667, 7.594, 6.007], [8.064, 9.692, 5.491], [3.012, 7.248, 16.67], [0.899, 9.18, 9.251], [7.376, 5.182, 8.501], [8.611, 5.929, 9.286], [0.695, 1.912, 13.801], [3.087, 1.34, 9.976], [5.015, 6.794, 22.561], [4.684, 8.544, 24.372], [3.536, 10.294, 23.946], [7.493, 5.044, 24.326], [8.668, 4.839, 20.152], [9.938, 8.547, 24.37], [7.536, 10.298, 22.367], [6.322, 1.545, 20.719], [0.872, 1.544, 22.84], [1.236, 6.596, 18.811], [6.129, 5.044, 22.848], [0.881, 3.257, 18.734], [3.539, 3.294, 23.944], [2.241, 5.05, 24.322], [10.241, 5.367, 17.03], [7.542, 6.788, 22.365], [4.248, 7.237, 19.598], [7.615, 10.471, 20.254], [5.012, 3.294, 22.553], [5.01, 10.297, 22.562], [10.263, 6.798, 22.557], [2.24, 1.544, 24.312], [9.937, 5.05, 24.373], [2.59, 10.449, 20.137], [9.435, 9.939, 19.505], [8.792, 6.795, 23.95], [6.127, 1.547, 22.851], [9.935, 1.54, 24.368], [8.79, 3.296, 23.955], [1.285, 10.471, 18.609], [2.287, 3.298, 22.36], [2.214, 3.255, 20.29], [4.996, 5.333, 18.876], [7.542, 3.295, 22.368], [7.38, 1.682, 16.143], [10.263, 3.298, 22.564], [1.044, 1.503, 20.756], [10.271, 1.364, 19.086], [10.256, 10.295, 22.551], [7.496, 8.544, 24.318], [10.268, 5.157, 18.935], [2.287, 10.292, 22.359], [2.291, 6.794, 22.36], [7.339, 3.256, 20.034], [7.656, 6.664, 20.232], [4.681, 1.549, 24.372], [5.525, 8.556, 18.402], [3.539, 6.794, 23.948], [6.23, 5.089, 20.705], [7.971, 9.97, 16.554], [2.482, 6.679, 20.299], [8.028, 9.975, 14.51], [1.027, 5.039, 20.769], [6.528, 6.652, 18.565], [0.878, 5.049, 22.845], [4.185, 9.831, 19.232], [2.243, 8.546, 24.317], [9.751, 3.021, 15.729], [9.594, 0.949, 17.14], [8.79, 10.294, 23.948], [7.493, 1.549, 24.327], [0.273, 8.504, 18.528], [6.716, 8.562, 20.551], [4.683, 5.04, 24.367], [0.876, 8.548, 22.842], [6.125, 8.546, 22.848], [9.344, 7.153, 19.308], [3.482, 4.79, 20.075], [8.769, 1.73, 20.338], [6.782, 8.482, 16.673], [5.924, 3.579, 18.588], [1.502, 8.564, 20.542], [5.703, 6.58, 11.368], [9.633, 8.852, 16.855], [3.237, 2.675, 13.664], [4.762, 1.492, 17.748], [5.854, 6.798, 15.152], [6.828, 10.334, 18.382], [1.686, 6.5, 12.904], [9.151, 6.504, 15.428], [5.877, 2.409, 13.936], [4.314, 8.201, 16.825], [0.859, 9.867, 15.117], [1.942, 4.194, 16.146], [3.561, 5.814, 17.426], [3.414, 1.809, 19.779]]}, "run_times": ["melt and quench of 2 cells with the learned potential PET-MAD, 64 runs (158 atoms): 1,939 to 5,186 s each on 4 vCPUs (AMD EPYC, Intel Xeon).", "r²SCAN relaxation, 123 runs (158 atoms): 122 to 1,612 s each on 16 vCPUs (AMD EPYC, Intel Xeon).", "HSE06 single point, 4 runs (158 atoms): 371 to 1,193 s each on 16 vCPUs (AMD EPYC, Intel Xeon)."]}